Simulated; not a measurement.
{"formula": "ScVPt2Sn2", "space_group": "Pmn2_1", "property": "dielectric response", "method": {"name": "r²SCAN finite displacements for the vibrations and the Born charges, by forces and Berry phases, and PBEsol+U (U = 2.4 eV on V) perturbation theory for the electronic permittivity, at 0 K, in its magnetic order and averaged over that order's domains", "program": "dft", "known_error": "In our tests on magnetic insulators, nearly all with a U, PBEsol's electronic permittivity on its own structures was typically 17% above the measured one (17 crystals, whose mean errors ran from 5 to 40%), and in CrN, where it stood in as it does here, both permittivities were about 35% above those of one measured film."}, "notes": ["The values leave out spin–orbit coupling.", "The remaining notes are on the crystal's structure and ground state.", "In an intermetallic compound, boride, carbide or silicide of a transition metal, the gap in r²SCAN can be too wide as well as too narrow.", "r²SCAN can choose the wrong magnetic order, or give one to a crystal that really has none."], "caution": "Some of these results are doubtful; see the notes after them.", "values": {"static_permittivity": null, "electronic_permittivity": null, "ionic_permittivity": null, "refractive_index": null, "principal_refractive_indices": null, "birefringence": null, "reflectance_below_the_gap": null, "electronic_polarisability_Å3_per_formula_unit": null, "static_permittivity_tensor": null, "electronic_permittivity_tensor": null, "born_charges_e": null, "infrared_active_frequencies_cm-1": null, "permittivity_that_each_adds": null, "other_optical_frequencies_cm-1": null, "highest_polar_longitudinal_frequency_cm-1": null}, "structure": {"cell": {"a": 4.424, "b": 8.802, "c": 6.247}, "sites": [["Sc", "2a", 0, 0.1239, 0], ["V", "2a", 0, 0.625, 0.0097], ["Pt", "2a", 0, 0.3842, 0.2646], ["Pt", "2a", 0, 0.8624, 0.2436], ["Sn", "2a", 0, 0.1262, 0.4949], ["Sn", "2a", 0, 0.624, 0.5198]], "relaxed_in": "r²SCAN", "starting_structure": "a calculated one from the Open Quantum Materials Database"}, "ground_state": {"method": "r²SCAN", "program": "dft", "energy_above_hull_meV_per_atom": 0, "magnetic_order": "antiferromagnetic"}, "notes_on_the_results": {"notes": ["Perturbation theory here doesn't take r²SCAN with spin, so the electronic permittivity is PBEsol+U's, on the same structure. HSE06 gave no electronic permittivity. The response to a field didn't converge with the k-points of our usual mesh, and no finer one was run. So PBEsol stood in for HSE06, with a U of 2.4 eV on V. In our tests PBEsol+U's value was 8 to 34% above HSE06's in seven magnets, and 81% in one with a narrow gap, so it doesn't compare well with another crystal's in HSE06.", "The numbers that follow are only as calculated, and are too unsure to count as results. In PBEsol+U the least direct gap is only 0.26 eV, under our limit of 0.3 eV, below which the response to a field may not be converged.", "Electronic permittivity ε∞, with the ions held: 51.25 along a, 49.12 along b and 60.67 along c, with a mean of 53.68. Well below the gap and above the vibrations, the mean gives a refractive index of 7.327, and the birefringence is 0.781.", "Born charges in e, as means over directions: Sc +2.94 (principal values +2.55, +2.57 and +3.69), V +1.82 (principal values +0.25, +2.58 and +2.62), Pt1 −3.79 (principal values −4.59, −4.05 and −2.74), Pt2 −3.89 (principal values −4.21, −4.08 and −3.38), Sn1 +1.51 (principal values +0.78, +1.79 and +1.96), Sn2 +1.42 (principal values +1.17, +1.29 and +1.79). For a shift and a field along c they are +2.57, +2.55, −3.95, −3.83, +0.88 and +1.79.", "Static permittivity, with the ions free and the cell held: 56.8 along a, 55.4 along b and 66.3 along c, with a mean of 59.5. Of the 5.82 that the ions add to the mean permittivity, 0.80 comes from the vibration at 170 cm⁻¹ (kinetic energy 61% Sn and 39% Pt), 0.75 from that at 201 cm⁻¹ (80% V) and 0.65 from that at 188 cm⁻¹ (72% V, 17% Pt and 10% Sn). The lowest vibration that adds 0.1 or more is at 77 cm⁻¹ (59% Pt and 35% Sn), and adds 0.35. The polar vibrations' mean frequency, weighted by what each adds and taken over inverse squares, is 156 cm⁻¹. That leaves out those under 77 cm⁻¹, which together add only 0.08.", "Optical vibrations at Γ, without the longitudinal shift, run from 64 to 263 cm⁻¹, and number 33. The lowest optical vibration's kinetic energy is 67% Pt and 30% Sn, and the highest one's 71% Sc, 18% Sn and 10% V. With the field that a long polar wave brings, the highest frequency in any direction is 263 cm⁻¹.", "A comparison in PBEsol, with a U of 2.4 eV on V, on the crystal relaxed again, gave no result. In PBEsol+U the gap is only 0.10 eV, under our limit of 0.1 eV, below which the response to a field may not be converged. That relaxation, and any run in PBEsol with phonons or Berry phases, count in this record's times, but not in its values.", "The remaining notes are on the crystal's structure and ground state.", "In its magnetic order, a distortion shifts atoms by up to 0.01 Å, which is averaged out in the structure that is given.", "The ground state's band edges weren't searched for again with spin–orbit coupling, so its gap with that may be too wide."]}, "run_times": {"this_property": ["r²SCAN finite-difference Γ-point phonons with their ground state (24 atoms, 72 k-points, spin-polarised): 61 min on 16 vCPUs (Intel Xeon).", "r²SCAN single point with Berry-phase polarisation, 37 runs (24 atoms, 5×5×5 k-mesh, spin-polarised): 83 s to 5.3 min each on 16 vCPUs (Intel Xeon), summing to 2.3 h.", "HSE06 single point (24 atoms, 16 k-points, spin-polarised): 3.0 min on 16 vCPUs (Intel Xeon).", "HSE06 DFPT permittivity and Born charges with their ground state (24 atoms, 16 k-points, spin-polarised): 6.0 h on 32 vCPUs (Intel Xeon).", "PBEsol+U single point, 6 runs (24 atoms, spin-polarised): from 28 s (16 k-points, light settings) to 55 s (3×3×3 k-mesh) on 4 vCPUs (Intel Xeon), summing to 4.0 min.", "PBEsol+U single point, 3 runs (24 atoms, spin-polarised): from 32 s (72 k-points) to 76 s (128 k-points) on 16 vCPUs (Intel Xeon), summing to 2.5 min.", "PBEsol+U search for the lowest filling of the orbitals, 3 runs (24 atoms, 6 k-points, spin-polarised, light settings): 38 to 92 s each on 4 vCPUs (Intel Xeon), summing to 3.4 min.", "PBEsol+U single point with band energies, 6 runs (24 atoms, 72 k-points, spin-polarised): from 61 s (bands at 35 k-points) to 4.2 min (bands at 102 k-points) on 16 vCPUs, summing to 12 min.", "PBEsol+U DFPT permittivity and Born charges with their ground state (24 atoms, 72 k-points, 5×5×5 k-mesh for the density and further k-points of its own for the field's response, spin-polarised): 31 min on 32 vCPUs (Intel Xeon).", "PBEsol+U relaxation (24 atoms, 40 k-points, spin-polarised, 5 steps): 47 s on 16 vCPUs (Intel Xeon).", "Together these used 268 vCPU-hours."]}}